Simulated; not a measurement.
{"formula": "Pd12CuAg3", "space_group": "P4/mmm", "property": "relaxed structure and formation energy", "method": {"name": "r²SCAN", "program": "dft", "known_error": "On alloys and other crystals with few anions or none in our tests, it missed measured formation enthalpies by 0.05 eV per atom and volumes by 1.5% on average. Its competing phases and elements may have used any of our builds. Put on one zero, their energies agreed within 0.13 meV per atom in nine of ten, but about one magnetic run in fifty ended in another state."}, "notes": ["A learned potential took the relaxation's first steps, and DFT finished it. No distortion of lower symmetry was looked for, except any that an order of spins or orbitals brings, so the crystal may be unstable against one.", "The hull is built from a list of measured and predicted phases of these elements, in the same method. Most of those were relaxed by a learned potential and then loosely by DFT, which in a few left the potential's cell as it was.", "In our tests the cohesive energies of 22 transition metals missed by 0.4 eV per atom on average, and a compound carries its elements' errors in proportion.", "The states at the Fermi level are averaged over about 0.1 eV.", "A label such as Pd1 counts that element's sites, in the structure's order.", "The formation energy is relative to fcc Pd (ferromagnetic in r²SCAN, unlike the real metal; the moments lower that metal by about 10 meV per Pd atom), fcc Cu and fcc Ag.", "Our list of phases has no other structure of this formula, so none was compared."], "caution": "Some of these results are doubtful; see the notes after them.", "values": {"formation_energy_eV_per_atom": -0.035, "energy_above_hull_meV_per_atom": 9, "cohesive_energy_eV_per_atom": 3.89, "band_gap_eV": 0.0, "states_at_fermi_level_per_eV_per_atom": 1.05, "unenhanced_sommerfeld_coefficient_mJ_per_K2_per_mol_of_atoms": 2.47, "density_g_per_cm3": 11.43, "volume_Å3_per_atom": 15.12, "magnetic_order": "ferromagnetic", "kind_of_order_is_decided_in_this_method": false, "net_moment_μB_per_formula_unit": 1.86, "dimensions_of_bonding": 3, "is_polar": false, "nearest_neighbours_Å": {"Pd–Cu": 2.69, "Pd–Pd": 2.69, "Pd–Ag": 2.78}, "neighbours": {"Pd1": "8 Pd at 2.69 Å and 4 Cu at 2.78 Å [cuboctahedron]", "Pd2, Pd3 and Pd5": "4 Ag at 2.78 to 2.80 Å and 8 Pd at 2.78 to 2.80 Å [cuboctahedron]", "Pd4": "8 Pd (2 at 2.69, 4 at 2.78 and 2 at 2.80 Å), 2 Cu at 2.69 Å and 2 Ag at 2.80 Å [cuboctahedron]", "Cu": "12 Pd (8 at 2.69 and 4 at 2.78 Å) [cuboctahedron]", "Ag1 and Ag2": "12 Pd at 2.78 to 2.80 Å [cuboctahedron]"}, "shortest_distances_of_other_pairs_Å": {"Cu–Ag": 3.84, "Cu–Cu": 3.93, "Ag–Ag": 3.93}, "lowest_mixture_of_other_formulas": [{"formula": "Pd", "share_of_atoms": 0.5}, {"formula": "PdAg", "space_group": "R-3m", "share_of_atoms": 0.375, "formation_energy_eV_per_atom": -0.076, "structure_is_from": "the Materials Project"}, {"formula": "PdCu", "space_group": "Pm-3m", "share_of_atoms": 0.125, "formation_energy_eV_per_atom": -0.124, "structure_is_from": "the Materials Project"}], "energy_above_that_mixture_meV_per_atom": 9}, "structure": {"cell": {"a": 3.931, "c": 15.65}, "sites": [["Pd", "1a", 0, 0, 0], ["Pd", "1b", 0, 0, 0.5], ["Pd", "2g", 0, 0, 0.2451], ["Pd", "4i", 0, 0.5, 0.1178], ["Pd", "4i", 0, 0.5, 0.3727], ["Cu", "1c", 0.5, 0.5, 0], ["Ag", "1d", 0.5, 0.5, 0.5], ["Ag", "2h", 0.5, 0.5, 0.2455]], "relaxed_in": "r²SCAN", "before_relaxation": {"source": "a calculated one from the Alexandria database", "space_group": "P4/mmm", "cell": {"a": 3.979, "c": 15.842}, "sites": [["Pd", "1a", 0, 0, 0], ["Pd", "1b", 0, 0, 0.5], ["Pd", "2g", 0, 0, 0.2454], ["Pd", "4i", 0, 0.5, 0.1181], ["Pd", "4i", 0, 0.5, 0.3728], ["Cu", "1c", 0.5, 0.5, 0], ["Ag", "1d", 0.5, 0.5, 0.5], ["Ag", "2h", 0.5, 0.5, 0.2456]]}}, "notes_on_the_results": {"notes": ["The magnetic order is undecided, since the lowest states are too close to rank with confidence. DFT often gives a metal weak moments that the real one lacks, so this one's may not be real."]}, "run_times": {"relaxation_and_ground_state": ["The learned potential PET-MAD, first guess at the structure, which DFT may not use (16 atoms): 10 s on 4 vCPUs (AMD EPYC).", "r²SCAN single point, 11 runs (16 atoms): from 18 s (196 k-points, light settings) to 1.7 min (196 k-points, spin-polarised, light settings) on 4 vCPUs (Intel Xeon), summing to 9.8 min.", "r²SCAN single point, 3 runs (16 atoms): from 17 s (864 k-points) to 45 s (864 k-points, spin-polarised) on 16 vCPUs, summing to 91 s.", "r²SCAN relaxation, 3 runs (16 atoms): from 28 s (864 k-points, 4 steps) to 55 s (864 k-points, spin-polarised, 4 steps) on 16 vCPUs, summing to 2.1 min.", "r²SCAN single point with band energies (16 atoms, 864 k-points, bands at 111 k-points, spin-polarised): 58 s on 16 vCPUs (AMD EPYC).", "Together these used 1.9 vCPU-hours."]}}